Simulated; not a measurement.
{"formula": "C4H2N3O4Rb", "space_group": "P2_1/c", "property": "effective masses", "method": {"name": "r²SCAN+rVV10 without spin–orbit coupling or phonons, as the bare bands' conductivity masses, averaged over each edge's carriers at 300 K", "program": "The DFT code and BoltzTraP2 26.3.1"}, "notes": ["A carrier's mass is the harmonic mean over directions.", "The distance to the next band is the least at one k-point, among the states within 0.1 eV of the edge.", "Values are capped at 50 mₑ. A heavier mass is only rough, and the interpolation's noise can make it far too light.", "Coordinates of k are in the reciprocal axes of the conventional cell.", "The remaining notes are on the crystal's structure and ground state.", "The gap in r²SCAN+rVV10 is typically 20 to 30% too narrow, by our tests."], "caution": "Some of these results are doubtful; see the notes after them.", "values": {"electron_mass_mₑ": 4.0, "electron_masses_by_direction_mₑ": {"at 3° from c": 2.8, "along b": 4.3, "at 3° from the normal to the bc plane": 6.2}, "electron_density_of_states_mass_mₑ": 3.7, "effective_density_of_conduction_states_at_300_K_per_cm3": 1.8e+20, "conduction_bottom_at": "zone-boundary point k = (0.5, 0, 0)", "distance_to_the_next_conduction_band_eV": 0.0, "hole_mass_mₑ": 13, "hole_masses_by_direction_mₑ": {"along b": 4.6, "at 6° from [101]": "over 50", "along [10−1]": "over 50"}, "hole_density_of_states_mass_mₑ": 18, "effective_density_of_valence_states_at_300_K_per_cm3": 1.9e+21, "valence_top_at": "near k = (0.33, 0, −0.33)", "distance_to_the_next_valence_band_eV": 0.0}, "structure": {"cell": {"a": 8.344, "b": 10.275, "c": 7.372, "beta": 96.53}, "sites": [["Rb", "4e", 0.1526, 0.1523, 0.4086], ["C", "4e", 0.1754, 0.5053, 0.4283], ["C", "4e", 0.2247, 0.6401, 0.4758], ["C", "4e", 0.3556, 0.6883, 0.5898], ["C", "4e", 0.4894, 0.6282, 0.7129], ["O", "4e", 0.0716, 0.02, 0.8031], ["O", "4e", 0.2485, 0.087, 0.03], ["O", "4e", 0.4055, 0.2, 0.7104], ["O", "4e", 0.4808, 0.5043, 0.7309], ["N", "4e", 0.1371, 0.7423, 0.4027], ["N", "4e", 0.206, 0.6499, 0.9659], ["N", "4e", 0.3376, 0.6821, 0.0767], ["H", "4e", 0.3464, 0.0516, 0.1167], ["H", "4e", 0.408, 0.6096, 0.1449]], "relaxed_in": "r²SCAN+rVV10", "starting_structure": "a measured one from the Crystallography Open Database"}, "ground_state": {"method": "r²SCAN+rVV10", "program": "dft", "energy_above_hull_meV_per_atom": 175, "magnetic_order": "none"}, "notes_on_the_results": {"notes": ["Holes, whose edge lies at a point near k = (0.33, 0, −0.33): 4.64 mₑ along b, 75 at 6° from [101] and 270 along [10−1], with a harmonic mean of 12.9. Their density-of-states mass, with all bands and valleys, is 17.7 mₑ. At the edge's own wavevector, the next band lies 0.01 eV lower. Among the states within 0.1 eV of the edge, that vertical distance falls to zero.", "HSE06 puts the valence top at zone-boundary point k = (0.5, 0, 0), so the holes' masses may differ from these.", "The remaining notes are on the crystal's structure and ground state.", "Its volume ends 6% smaller than in the measured structure from which it began."], "on_the_method": {"known_error": "We have no test on bands as narrow as its electrons' and holes', whose masses depend strongly on the functional, and whose real carriers often hop as small polarons."}}, "run_times": {"this_property": ["r²SCAN+rVV10 single point with band energies, 6 runs (56 atoms, 16 k-points): from 9 s (bands at 1 k-point) to 77 s (bands at 320 k-points) on 16 vCPUs (AMD EPYC), summing to 4.5 min.", "BoltzTraP2, band interpolation and Boltzmann transport (56 atoms, 14 bands, 359 irreducible k-points): 9 s on 4 vCPUs (Intel Xeon).", "Together these used 72 vCPU-minutes."]}}